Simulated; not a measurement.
{"formula": "Cu2Au5Zn5", "space_group": "C2/m", "property": "plasma frequency and Fermi velocity", "method": {"name": "r²SCAN", "program": "The DFT code and BoltzTraP2 26.3.1", "known_error": "In our tests on 28 metals, its plasma frequencies missed the measured ones by 13% in the median and were mostly too high, most of all in the magnets Fe and FeSn, at 1.7 and 2.6 times the measured."}, "notes": ["BoltzTraP2 interpolated the bands from 6607 irreducible k-points. The sums over the Fermi surface are at 300 K, without spin–orbit coupling. The plasma frequency is Drude's, unscreened. All electrons are taken to have one mean free path λ, which isn't calculated. Correlations that make electrons heavier are left out."], "values": {"plasma_frequency_eV": 7.46, "rms_fermi_velocity_1e5_m_per_s": 11.4, "resistivity_times_mean_free_path_1e-16_ohm_m2": 10.4, "lowest_plasma_frequency_eV": 7.06, "highest_plasma_frequency_eV": 7.67, "resistivity_times_mean_free_path_along_best_axis_1e-16_ohm_m2": 9.7, "resistivity_times_mean_free_path_along_worst_axis_1e-16_ohm_m2": 11.4}, "structure": {"cell": {"a": 12.481, "b": 3.553, "c": 9.272, "beta": 119}, "sites": [["Cu", "4i", 0.3258, 0, 0.9937], ["Au", "2a", 0, 0, 0], ["Au", "4i", 0.0828, 0, 0.7582], ["Au", "4i", 0.1682, 0, 0.5181], ["Zn", "2d", 0, 0.5, 0.5], ["Zn", "4i", 0.2464, 0, 0.2257], ["Zn", "4i", 0.4127, 0, 0.7489]], "relaxed_in": "r²SCAN", "starting_structure": "a calculated one from the Alexandria database"}, "ground_state": {"method": "r²SCAN", "program": "dft", "energy_above_hull_meV_per_atom": 24, "magnetic_order": "none"}, "notes_on_the_results": {"notes": ["The plasma frequency is 7.67 eV along a, 7.63 along b and 7.06 normal to the ab plane, with a root mean square of 7.46. On their own k-mesh, these sums have 0.25 states per eV and atom at the Fermi level.", "The resistivity times λ is 9.70 × 10⁻¹⁶ Ω m² at 5° from a, 10.2 along b and 11.4 at 5° from the normal to the ab plane, with a harmonic mean of 10.4."]}, "run_times": {"this_property": ["r²SCAN single point with band energies, 17 runs (12 atoms, 288 k-points): from 16 s (bands at 125 k-points) to 51 s (bands at 320 k-points) on 16 vCPUs, summing to 9.5 min.", "BoltzTraP2, band interpolation and Boltzmann transport, 4 runs (12 atoms, 6 bands): from 13 s (125 irreducible k-points) to 35 s (2,378 irreducible k-points) on 4 vCPUs (Intel Xeon), summing to 84 s.", "BoltzTraP2, band interpolation and Boltzmann transport (12 atoms, 6 bands, 6,607 irreducible k-points): 1.9 min on 32 vCPUs (Intel Xeon).", "Together these used 3.6 vCPU-hours."]}}